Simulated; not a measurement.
{"formula": "Na3CePr2S6", "space_group": "C2/m", "property": "band gap", "method": {"name": "HSE06, without phonons or spin–orbit coupling", "program": "our DFT code", "known_error": "We have no test on such magnets, and in our tests on 44 magnetic insulators of 3d metals HSE06 missed the measured gap by 0.7 eV on average."}, "notes": ["Real 4f levels can lie within the gap, and absorb light below it.", "Coordinates of k are in the reciprocal axes of the conventional cell.", "The remaining notes are on the crystal's structure and ground state.", "Pr is calculated as trivalent, with its 4f electrons held in the core, so their moment and levels are left out. Its PAW file is pslibrary's, regenerated with an added f projector that was set by agreement with VASP.", "r²SCAN leaves the 4f electron of trivalent Ce at the Fermi level, which can make an insulator a metal. A partly filled 4f shell has several states in r²SCAN, and a calculation can end in one that is up to 0.1 eV per atom above the lowest.", "r²SCAN+rVV10 can choose the wrong magnetic order, or give one to a crystal that really has none."], "caution": "The crystal's structure or ground state is in some doubt; see the notes after the results.", "values": {"band_gap_eV": 2.74, "gap_type": "direct", "valence_top_at": "zone-boundary point k = (0, 1, 0)", "conduction_bottom_at": "zone-boundary point k = (0, 1, 0)", "least_direct_gap_eV": 2.74}, "structure": {"cell": {"a": 7.181, "b": 12.439, "c": 7.002, "beta": 109.99}, "sites": [["Na", "2a", 0, 0, 0], ["Na", "4g", 0, 0.3334, 0], ["Ce", "2d", 0, 0.5, 0.5], ["Pr", "4h", 0, 0.1667, 0.5], ["S", "4i", 0.2471, 0, 0.7384], ["S", "8j", 0.2457, 0.3338, 0.7387]], "relaxed_in": "r²SCAN+rVV10", "starting_structure": "a calculated one from the Alexandria database"}, "ground_state": {"method": "r²SCAN+rVV10", "program": "our DFT code", "energy_above_hull_meV_per_atom": 0, "band_gap_eV": 0.61, "magnetic_order_without_the_4f_moments_of_Pr": "ferromagnetic", "kind_of_order_is_decided_in_this_method": false}, "notes_on_the_results": {"notes": ["Both edges belong to the majority spin.", "The valence bands are as high at Γ, to within 0.01 eV.", "The conduction bands are as low at the zone-boundary point k = (0.5, 0.5, −0.5), to within 0.01 eV.", "The remaining notes are on the crystal's structure and ground state.", "The magnetic order is undecided, since the lowest states are too close to rank with confidence. The spins lie 7.0 Å or more apart and hardly couple, so they would be paramagnetic at all but the lowest temperatures."]}, "run_times": {"this_property": ["Our DFT code, HSE06 single point with band energies (12 atoms, 3×3×3 k-mesh, bands at 5 k-points, spin-polarised): 4.1 min on 16 vCPUs (Intel Xeon)."]}}